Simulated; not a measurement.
{"step": "Al(CH3CH(CH2)CH3)(CH3)* → Al(CH3)* + CH3CH(CH2)CH3*", "abbreviations": {"CH3CH(CH2)CH3": "isobutyl, C4H9"}, "face": "Al₃Ti(110)", "about": "Part of a network of reactions for the thermal atomic layer deposition of Al3Ti on itself. The slab was cut from the crystal at rev-vdW-DF2's lattice (a = 3.833, c = 8.610 Å), and is 8.1 Å thick, with its lowest 57% of atoms held and Al outermost. In rev-vdW-DF2 it had the lowest surface energy of 23 endings of 9 low-index faces that aren't polar, each in its smallest cell, at chemical potentials midway between those of the film's equilibria with its two neighbouring solids. In rev-vdW-DF2's tests of this slab with Cl, CO and an adatom, a finer k-mesh than the energies' moved an energy of adsorption by up to 0.03 eV (1.9%), a wider cell (where the site was the same) by 0.007 eV (0.5%), and more held layers by 0.07 eV (4.5%), where the percentages are of those energies' mean size.", "method": "Plane-wave PAW DFT in our DFT code. rev-vdW-DF2 made the structures and vibrations, from starts that learned potentials proposed, and r²SCAN+rVV10, optB88-vdW and RPBE are single points on those structures. optB88-vdW is close kin to rev-vdW-DF2, so their agreement shows little, and RPBE has no dispersion, so it binds large fragments too weakly. A star marks what is adsorbed. Each fragment is alone in its cell on a clean face, where a film that grows is crowded and rough. Energies are electronic, with no zero-point energy unless they say so. The slab is Al66Ti18, with its lowest 48 atoms held, in a cell of 1.40 nm² by 27.5 Å, with a dipole correction. Its k-mesh is 2×2 shifted for structures and 3×3 shifted for energies, which are extrapolated from a Gaussian smearing of 0.2 eV. Each energy had a search for lower electronic states. rev-vdW-DF2's also tested for a magnet, and the other methods have spin only where it found one. Wavenumbers are with the slab held still, so by the reduced mass the stretch of a bond to one of its atoms is too low, by up to about half where that atom is much the lighter. Reactants and products are each at their lowest found, and apart, from runs that aren't among those timed here. Atoms count as bonded within 1.22 times the sum of their covalent radii plus 0.1 Å, and hollows of different stacking aren't told apart.", "search": "The learned potential PET-MAD began 18 scans and 40 guesses with the bonds half made, and refined the lowest, which it also tried at 24 other places. Another learned potential climbed from 32 copies of the lowest tops. DFT tried 4 of the lowest paths, and a lower one may exist. Moves between sites and conformers are taken to be faster than the step. One calculator jumped between all these structures, which is the likely cause of any warning on its trajectory's energy.", "known_errors": ["Against 15 barriers of small molecules on Ru, Rh, Ir and NiAl, derived from measurements (three are those of functionals that match molecular beams, one of them RPBE), the mean absolute error was 0.41 eV (46% of the mean size) in rev-vdW-DF2, 0.50 (55%) in r²SCAN+rVV10, 0.35 (39%) in optB88-vdW and 0.16 (18%) in RPBE. On average rev-vdW-DF2 put the 7 from the gas 0.56 eV (77%) too low, the 5 splittings on the surface 0.29 eV (31%) too low and the 3 recombinations 0.28 eV (22%) too high. In rev-vdW-DF2, 29 differences between them of over 0.2 eV (0.87 on average) were 58% off, and 86% had the right sign. So rev-vdW-DF2 missed our pass mark (0.2 eV and 25%, with differences under 50% off and 85% right in sign). RPBE met it. Trends between faces are barely tested. No measured case had a halogen, a precursor or a large ligand, or was on Mo or a silicide.", "In all 26 whole reactions that were checked against tabulated enthalpies (of metal halides, carbonyls and RuO₄), all four methods put the way from the gaseous precursor to the film too far uphill, by a mean 1.6 to 1.9 eV a molecule (47% to 57% of the mean size). Their spread doesn't show this error, and how it's shared among the steps is unknown.", "A random 162 steps were searched again on PET-MAD alone, about three times as hard and from another seed. In rev-vdW-DF2 its top was over 0.1 eV lower (about 14% of a typical barrier) in 24, and that much higher in 11. Only 10 of the lower ones were converged saddles that lead to the products, and those were at most 0.5 eV lower.", "As a test of the program alone, VASP made r²SCAN+rVV10 single points on the same structures for 1099 steps of smaller fragments without spin. Its barriers differed from our DFT code's by a mean 0.004 eV (0.6% of their mean size), and by at most 0.03."], "outcome": "On the lowest proposed path DFT found no saddle, and its start relaxed straight to the products. The top is no stationary point: DFT relaxed it with its reacting coordinates held where PET-MAD's path was highest, and with springs on any other bond within the adsorbate that was about to part.", "top_above_the_reactants_eV": {"rev-vdW-DF2": 0.01, "r²SCAN+rVV10": -0.01, "optB88-vdW": 0.04, "RPBE": 0.12, "range": "0.13 eV, of values near zero (0.05 eV without RPBE)"}, "reaction_energy_eV": {"rev-vdW-DF2": 0.01, "r²SCAN+rVV10": 0.05, "optB88-vdW": 0.03, "RPBE": -0.06, "range": "0.11 eV, of values near zero (0.04 eV without RPBE)", "signs": "differ, but only by RPBE's"}, "rates": {"about": "By transition-state theory, at kT/h over the highest in free energy of the top and the two sides, with no tunnelling, diffusion or count of equivalent paths. Where two fragments meet, a constant is per site, and is to be multiplied by both coverages. The adsorbate's atoms vibrate harmonically on a rigid slab, with imaginary modes and those under 50 cm⁻¹ raised to that, which understates the entropy of what is loosely bound.", "°C": [200, 300, 400], "forward": {"rev-vdW-DF2_zero_point_change_to_the_top_eV": -0.02, "rev-vdW-DF2_prefactor_over_the_top_at_300_°C_per_s": "3.8e+12", "log10_rate_constant_per_s": {"rev-vdW-DF2": [12.6, 12.6, 12.6], "r²SCAN+rVV10": [12.9, 12.8, 12.8], "optB88-vdW": [12.3, 12.3, 12.4], "RPBE": [11.5, 11.7, 11.9], "range": [1.4, 1.1, 0.9], "range_without_RPBE": [0.6, 0.5, 0.4]}}, "backward": {"rev-vdW-DF2_zero_point_change_to_the_top_eV": 0.0, "rev-vdW-DF2_prefactor_over_the_top_at_300_°C_per_s": "5.2e+11", "log10_rate_constant_per_s": {"rev-vdW-DF2": [11.7, 11.7, 11.7], "r²SCAN+rVV10": [12.3, 12.2, 12.1], "optB88-vdW": [11.6, 11.6, 11.6], "RPBE": [9.8, 10.1, 10.4], "range": [2.5, 2.1, 1.7], "range_without_RPBE": [0.7, 0.6, 0.5]}}}, "in_rev-vdW-DF2": {"apart": {"Al(CH3CH(CH2)CH3)(CH3)*": "Al to 4 Al and 1 Ti", "Al(CH3)*": "Al to 4 Al and 1 Ti", "CH3CH(CH2)CH3*": "C to 1 Al"}, "along_the_path": {"top": {"eV_against_the_top_on_the_structures_mesh": 0.0, "parting_Al1–C2_Å": 2.55, "bonded": "Al to 4 Al and 1 Ti; C to 1 Al"}, "after": {"eV_against_the_top_on_the_structures_mesh": -0.12, "parting_Al1–C2_Å": 3.43, "bonded": "Al to 4 Al and 1 Ti; C to 1 Al"}}, "at_the_top": {"bonds_to_the_slab_Å": {"Al1–Ti(s)": [2.64], "Al1–Al(s)": [2.68, 2.82, 3.04, 3.14], "C2–Al(s)": [2.1]}, "own_bonds_Å": {"Al1–C2": 2.55, "C2–C5": 1.54, "C5–C7": 1.53, "C5–C11": 1.53, "Al1–C15": 1.98}, "bader_charge_e": -0.68, "bader_charges_e": {"Al1": 0.85, "C2": -0.76, "C5": 0.08, "C7": 0.01, "C11": 0.03, "C15": -0.71}, "work_function_eV": {"clean": 4.3, "with_it": 4.05}, "d_band_centre_of_the_bonded_atoms_when_clean_eV": 1.23, "largest_move_of_a_slab_atom_Å": 0.21, "wavenumbers_cm-1": "21i 43 47 57 67 99 115 138 154 186 215 238 247 298 370 388 501 563 603 622 664 798 893 925 938 978 1042 1145 1152 1177 1180 1283 1287 1343 1361 1371 1393 1397 1427 1436 1446 1450 2762 2861 2902 2921 2924 2928 2974 2988 2990 2999 3002 3010", "structure_Å": "Al1 0.00 0.00 1.36; C2 1.30 -1.99 2.29; H3 0.47 -1.65 2.94; H4 1.12 -3.09 2.26; C5 2.63 -1.72 3.01; H6 3.45 -2.09 2.36; C7 2.87 -0.22 3.23; H8 3.86 -0.04 3.67; H9 2.82 0.34 2.28; H10 2.11 0.20 3.91; C11 2.72 -2.49 4.32; H12 3.69 -2.32 4.82; H13 2.62 -3.57 4.15; H14 1.93 -2.18 5.02; C15 -0.66 0.68 3.09; H16 -1.69 1.05 2.95; H17 -0.68 -0.05 3.91; H18 -0.06 1.54 3.43; Ti(s) -0.07 0.22 -1.27; Al(s) -1.47 -1.95 -0.05; Al(s) 1.31 2.38 -0.01; Al(s) 1.36 -1.99 0.19; Al(s) -1.45 2.40 -0.05"}}, "notes": ["In r²SCAN+rVV10 the top lies below the reactants or the products, so the barrier is only the rise to the higher of those."], "run_times": ["a search for a fragment's poses with the learned potential PET-MAD (102 atoms): 635 s on 16 vCPUs (AMD EPYC).", "a search for a step's saddles with the learned potential PET-MAD (102 atoms): 1,049 s on 16 vCPUs (Intel Xeon).", "rev-vdW-DF2 search for a saddle and its ends in our DFT code, with the learned potential PET-MAD choosing the steps, 2 runs (102 atoms): 209 to 4,421 s each on 16 vCPUs (Intel Xeon).", "rev-vdW-DF2 relaxation of a slab in our DFT code (84 atoms): 22 s on 16 vCPUs (AMD EPYC).", "rev-vdW-DF2 single point on a slab in our DFT code, with a search for lower electronic states, 3 runs (84 to 102 atoms): 15 to 643 s each on 16 vCPUs (AMD EPYC).", "r²SCAN+rVV10 single point on a slab in our DFT code, with a search for lower electronic states, 2 runs (84 to 102 atoms): 85 to 160 s each on 16 vCPUs (AMD EPYC).", "optB88-vdW single point on a slab in our DFT code, with a search for lower electronic states, 2 runs (84 to 102 atoms): 29 to 49 s each on 16 vCPUs (AMD EPYC).", "RPBE single point on a slab in our DFT code, with a search for lower electronic states, 2 runs (84 to 102 atoms): 21 to 29 s each on 16 vCPUs (AMD EPYC).", "searches for saddles and their ends with a learned potential, and not DFT (102 atoms): 32 s on one shared H100.", "rev-vdW-DF2 force constants of an adsorbate by finite differences in our DFT code, 3 runs (102 atoms): 452 to 2,000 s each on 16 vCPUs (AMD EPYC, Intel Xeon)."]}